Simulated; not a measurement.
{"formula": "HfZr4N5", "space_group": "I4/m", "property": "Bader charges", "method": {"name": "r²SCAN, with Bader's analysis of the density", "program": "our DFT code", "known_error": "In our tests on over 100 crystals, our DFT code's and VASP's mean charges of an element differed by 0.01 e in the median, and by about 0.3 e at most, in perchlorates, where our DFT code's match a calculation with all the electrons."}, "notes": ["A Bader charge is not an oxidation state: in a salt it's usually smaller, and in an alloy it also counts how the atoms share the space.", "Our own script averages the atoms' charges, and gives any maximum of the density on a bond between two like atoms of a non-metal or metalloid to those atoms.", "Electrons between the atoms, as in an electride, count as an atom's unless the density has a maximum there.", "The values leave out spin–orbit coupling."], "structure": {"cell": {"a": 7.237, "c": 4.569}, "sites": [["Hf", "2a", 0, 0, 0], ["Zr", "8h", 0.2002, 0.4019, 0], ["N", "2b", 0, 0, 0.5], ["N", "8h", 0.0984, 0.7056, 0]], "relaxed_in": "r²SCAN", "starting_structure": "a calculated one from the Alexandria database"}, "values": {"mean_charges_e": {"Hf": 2.12, "Zr": 1.96, "N": -1.99}, "mean_basin_volumes_Å3": {"Hf": 11.0, "Zr": 11.5, "N": 12.5}}, "ground_state": {"method": "r²SCAN", "program": "our DFT code", "energy_above_hull_meV_per_atom": 30, "magnetic_order": "none"}, "run_times": {"this_property": ["Our DFT code, r²SCAN single point with Bader charges (10 atoms, 768 k-points): 26 s on 4 vCPUs (AMD EPYC)."]}}